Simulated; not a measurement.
{"formula": "KLiIBr", "space_group": "P3m1", "property": "spin–orbit splittings at the band edges", "method": {"name": "r²SCAN with spin–orbit coupling", "program": "dft", "known_error": "In our tests on 11 semiconductors with no atom heavier than tellurium, r²SCAN's split-off energies were typically 5% under the measured ones (in Carrier and Wei, arXiv:cond-mat/0403409), while its gaps are usually too narrow, and its spin splittings have had only one test against measurement (Sakano et al., arXiv:1205.3005)."}, "notes": ["The bands, and so the gap, were made self-consistent with spin–orbit coupling, with no atom moved.", "The remaining notes are on the crystal's structure and ground state.", "The gap of a halide in r²SCAN+rVV10 is typically 25 to 35% too narrow, by our tests.", "With spin–orbit coupling a gap in r²SCAN+rVV10 is usually too narrow, so it needn't be nearer the real one than the gap without."], "caution": "Some of these results are doubtful; see the notes after them.", "structure": {"cell": {"a": 4.628, "c": 7.521}, "sites": [["K", "1a", 0, 0, 0], ["Li", "1b", "1/3", "2/3", 0.4662], ["I", "1c", "2/3", "1/3", 0.32], ["Br", "1b", "1/3", "2/3", 0.7846]], "relaxed_in": "r²SCAN+rVV10", "starting_structure": "a calculated one from the Alexandria database"}, "values": {"r²SCAN_gap_without_the_coupling_eV": 4.98, "r²SCAN_gap_with_the_coupling_eV": 4.73, "valence_top_at": "Γ", "conduction_bottom_at": "Γ", "valence_spin_splitting_meV": 0, "valence_spin_splitting_coefficient_α_eV_Å": "under 0.05", "conduction_spin_splitting_meV": 0, "conduction_spin_splitting_coefficient_α_eV_Å": "under 0.05"}, "ground_state": {"method": "r²SCAN+rVV10", "program": "dft", "energy_above_hull_meV_per_atom": 77, "magnetic_order": "none"}, "notes_on_the_results": {"notes": ["Without the coupling, the valence edge at Γ has three levels within 148 meV. With it, the second pair of levels there lies 88 meV lower than the first, and the third 370 meV lower. The closest fit to one threefold level has a split-off energy of 299 meV. That doesn't count as a value, since without the coupling another level lies only 207 meV beyond them, and may be among those pairs.", "Without the coupling, the conduction edge isn't a threefold level that lies clear of the other bands, so it gets no split-off energy.", "Spins at the valence edge: the band's two branches lie within 1 meV of each other. Near Γ they have no splitting that is linear in k, or one with a coefficient under 0.05 eV Å.", "Spins at the conduction edge: the band's two branches lie within 1 meV of each other. Near Γ they have no splitting that is linear in k, or one with a coefficient under 0.05 eV Å. The fit gives about 0.015, which is too small to be resolved here."]}, "run_times": {"this_property": ["r²SCAN single point, 2 runs (4 atoms): 7 s (75 k-points) and 13 s (320 k-points) on 4 vCPUs (Intel Xeon).", "r²SCAN single point with band energies, 2 runs (4 atoms, 75 k-points): 7 s (bands at 3 k-points) and 20 s (bands at 68 k-points) on 4 vCPUs (Intel Xeon).", "r²SCAN+SOC single point with band energies (4 atoms, 75 k-points, with a search for the band edges over many further k-points): 4 s on 16 vCPUs (AMD EPYC).", "Together these used 4.2 vCPU-minutes."]}}